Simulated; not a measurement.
{"formula": "MgSn3Br8", "space_group": "C222", "property": "Bader charges", "method": {"name": "r²SCAN+rVV10, with Bader's analysis of the density", "program": "our DFT code", "known_error": "In our tests on over 100 crystals, our DFT code's and VASP's mean charges of an element differed by 0.01 e in the median, and by about 0.3 e at most, in perchlorates, where our DFT code's match a calculation with all the electrons."}, "notes": ["Sites are numbered by element in the order of the structure's list, and are given only where an element's atoms differ by 0.05 e or more.", "A Bader charge is not an oxidation state: in a salt it's usually smaller, and in an alloy it also counts how the atoms share the space.", "Our own script averages the atoms' charges, and gives any maximum of the density on a bond between two like atoms of a non-metal or metalloid to those atoms.", "The values leave out spin–orbit coupling.", "The remaining notes are on the crystal's structure and ground state.", "The gap of a halide in r²SCAN+rVV10 is typically 25 to 35% too narrow, by our tests.", "With spin–orbit coupling a gap in r²SCAN+rVV10 is usually too narrow, so it needn't be nearer the real one than the gap without."], "values": {"mean_charges_e": {"Mg": 1.71, "Sn": 1.19, "Br": -0.66}, "charges_of_unlike_sites_e": {"Br1": -0.69, "Br2": -0.6, "Br3": -0.68}, "mean_basin_volumes_Å3": {"Mg": 6.0, "Sn": 23.2, "Br": 39.5}}, "structure": {"cell": {"a": 8.204, "b": 11.652, "c": 8.368}, "sites": [["Mg", "2a", 0, 0, 0], ["Sn", "2d", 0, 0, 0.5], ["Sn", "4k", 0.25, 0.25, 0.2461], ["Br", "4g", 0, 0.2305, 0], ["Br", "4h", 0, 0.2566, 0.5], ["Br", "8l", 0.2357, -0.0037, 0.2262]], "relaxed_in": "r²SCAN+rVV10", "starting_structure": "a calculated one from the Alexandria database"}, "ground_state": {"method": "r²SCAN+rVV10", "program": "our DFT code", "energy_above_hull_meV_per_atom": 58, "magnetic_order": "none"}, "notes_on_the_results": {"notes": ["The basins leave out 2% of the cell, where the density is under 0.001 electrons per bohr³."]}, "run_times": {"this_property": ["Our DFT code, r²SCAN+rVV10 single point with Bader charges (12 atoms, 128 k-points): 47 s on 4 vCPUs (Intel Xeon)."]}}